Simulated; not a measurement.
{"formula": "CaPd2GaGe", "space_group": "P4/nmm", "property": "plasma frequency and Fermi velocity", "method": {"name": "r²SCAN", "program": "The DFT code and BoltzTraP2 26.3.1", "known_error": "In our tests on 28 metals, its plasma frequencies missed the measured ones by 13% in the median and were mostly too high, most of all in the magnets Fe and FeSn, at 1.7 and 2.6 times the measured."}, "notes": ["BoltzTraP2 interpolated the bands from 702 irreducible k-points. The sums over the Fermi surface are at 300 K, without spin–orbit coupling. The plasma frequency is Drude's, unscreened. All electrons are taken to have one mean free path λ, which isn't calculated. Correlations that make electrons heavier are left out."], "structure": {"origin_choice": 2, "cell": {"a": 4.225, "c": 10.486}, "sites": [["Ca", "2c", 0.25, 0.25, 0.2466], ["Pd", "2a", 0.75, 0.25, 0], ["Pd", "2c", 0.25, 0.25, 0.6357], ["Ga", "2b", 0.75, 0.25, 0.5], ["Ge", "2c", 0.25, 0.25, 0.871]], "relaxed_in": "r²SCAN", "starting_structure": "a calculated one from the Open Quantum Materials Database"}, "values": {"plasma_frequency_eV": 5.51, "rms_fermi_velocity_1e5_m_per_s": 6.58, "resistivity_times_mean_free_path_1e-16_ohm_m2": 11.0, "lowest_plasma_frequency_eV": 4.68, "highest_plasma_frequency_eV": 5.89, "resistivity_times_mean_free_path_along_best_axis_1e-16_ohm_m2": 9.26, "resistivity_times_mean_free_path_along_worst_axis_1e-16_ohm_m2": 17.5}, "ground_state": {"method": "r²SCAN", "program": "dft", "energy_above_hull_meV_per_atom": 26, "magnetic_order": "none"}, "notes_on_the_results": {"notes": ["The plasma frequency is 5.89 eV in the ab plane and 4.68 along c, with a root mean square of 5.51. On their own k-mesh, these sums have 0.50 states per eV and atom at the Fermi level.", "The resistivity times λ is 9.26 × 10⁻¹⁶ Ω m² in the ab plane and 17.5 along c, with a harmonic mean of 11.0."]}, "run_times": {"this_property": ["r²SCAN single point with band energies (10 atoms, 256 k-points, bands at 50 k-points): 19 s on 4 vCPUs (AMD EPYC).", "r²SCAN single point with band energies, 6 runs (10 atoms, 256 k-points): from 11 s (bands at 126 k-points) to 23 s (bands at 320 k-points) on 16 vCPUs (AMD EPYC), summing to 1.9 min.", "BoltzTraP2, band interpolation and Boltzmann transport, 4 runs (10 atoms): from 6 s (8 bands, 50 irreducible k-points) to 8 s (9 bands, 702 irreducible k-points) on 4 vCPUs (AMD EPYC), summing to 26 s.", "Together these used 33 vCPU-minutes."]}}